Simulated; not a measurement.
{"formula": "SrRh3BAs", "space_group": "Cmcm", "property": "plasma frequency and Fermi velocity", "method": {"name": "r²SCAN", "program": "The DFT code and BoltzTraP2 26.3.1", "known_error": "In our tests on 28 metals, its plasma frequencies missed the measured ones by 13% in the median and were mostly too high, most of all in the magnets Fe and FeSn, at 1.7 and 2.6 times the measured."}, "notes": ["BoltzTraP2 interpolated the bands from 453 irreducible k-points. The sums over the Fermi surface are at 300 K, without spin–orbit coupling. The plasma frequency is Drude's, unscreened. All electrons are taken to have one mean free path λ, which isn't calculated. Correlations that make electrons heavier are left out."], "values": {"plasma_frequency_eV": 2.45, "rms_fermi_velocity_1e5_m_per_s": 3.47, "resistivity_times_mean_free_path_1e-16_ohm_m2": 29.4, "lowest_plasma_frequency_eV": 2.27, "highest_plasma_frequency_eV": 2.6, "resistivity_times_mean_free_path_along_best_axis_1e-16_ohm_m2": 26.4, "resistivity_times_mean_free_path_along_worst_axis_1e-16_ohm_m2": 35.4}, "structure": {"cell": {"a": 5.784, "b": 12.199, "c": 5.808}, "sites": [["Sr", "4c", 0, 0.2485, 0.25], ["Rh", "4c", 0, 0.6915, 0.25], ["Rh", "8e", 0.2527, 0, 0], ["B", "4c", 0, 0.5257, 0.25], ["As", "4c", 0, 0.8846, 0.25]], "relaxed_in": "r²SCAN", "starting_structure": "a calculated one from the Alexandria database"}, "ground_state": {"method": "r²SCAN", "program": "dft", "energy_above_hull_meV_per_atom": 89, "magnetic_order": "none"}, "notes_on_the_results": {"notes": ["The plasma frequency is 2.60 eV along c, 2.47 along b and 2.27 along a, with a root mean square of 2.45. On their own k-mesh, these sums have 0.33 states per eV and atom at the Fermi level.", "The resistivity times λ is 26.4 × 10⁻¹⁶ Ω m² along c, 28.0 along b and 35.4 along a, with a harmonic mean of 29.4."]}, "run_times": {"this_property": ["r²SCAN single point with band energies, 5 runs (12 atoms, 300 k-points): from 13 s (bands at 72 k-points) to 57 s (bands at 320 k-points) on 16 vCPUs (Intel Xeon), summing to 2.7 min.", "BoltzTraP2, band interpolation and Boltzmann transport, 3 runs (12 atoms, 5 bands): from 2 s (72 irreducible k-points) to 3 s (453 irreducible k-points) on 4 vCPUs (AMD EPYC), summing to 8 s.", "Together these used 43 vCPU-minutes."]}}